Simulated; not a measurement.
{"step": "N2H4* → NH2NH* + H*", "covered_by": "O*, 12 in the cell, or 8.9 a nm²", "face": "Ru(10-15)", "about": "Part of a network of reactions for the thermal atomic layer deposition of Ru on itself. The slab was cut from the crystal at rev-vdW-DF2's lattice (a = 2.711, c = 4.276 Å), and is 7.2 Å thick, with its lowest 50% of atoms held. It has narrow (0001) terraces, between steps of both close-packed sorts. In rev-vdW-DF2's tests of this slab with Cl, CO and an adatom, a finer k-mesh than the energies' moved an energy of adsorption by up to 0.01 eV (0.6%), a wider cell (where the site was the same) by 0.01 eV (0.6%), and more held layers by 0.13 eV (7.0%), where the percentages are of those energies' mean size.", "method": "Plane-wave PAW DFT in our DFT code. rev-vdW-DF2 made the structures and vibrations, from starts that learned potentials proposed, and r²SCAN+rVV10, optB88-vdW and RPBE are single points on those structures. optB88-vdW is close kin to rev-vdW-DF2, so their agreement shows little. RPBE has no dispersion, so it binds large fragments too weakly, to the slab and to each other. A star marks what is adsorbed. Energies are electronic, with no zero-point energy unless they say so. PET-MAD ran with D3 dispersion. The slab is Ru80, with its lowest 40 atoms held, in a cell of 1.35 nm² by 22.5 Å, with a dipole correction. Its k-mesh is 2×2 shifted for structures and 3×3 for energies, which are extrapolated from a Gaussian smearing of 0.2 eV. Each energy had a search for lower electronic states. rev-vdW-DF2's also tested for a magnet, and the other methods have spin only where it found one. In a bond or a structure the slab's atoms are marked (s) and the layer's (l), and z is from the slab's highest atom under the layer alone. Atoms count as bonded within 1.22 times the sum of their covalent radii plus 0.1 Å, and hollows of different stacking aren't told apart. Wavenumbers are with the slab held still, so by the reduced mass the stretch of a bond to one of its atoms is too low, by up to about half where that atom is much the lighter. The layer is held still too, so the stretch of a heavy atom's bond to one of its light atoms can be several times too low. The layer's copies are spectators, and whatever the equation names is added to them. Every structure has that same count, which stay whole on the slab but are arranged anew, and its energy is taken against the layer alone, as its own search arranged it, which needn't be the lowest way. What is added can squeeze the spectators into the rest of a small cell, which can cost more than on a wide face at this coverage. Only a metal atom that is added, bare or in a complex, may bond to spectators, and not if one of its ligands is their like. Any other bond to one counts as another species, and so as another step. Whether such a layer would form, or last at a process's temperature, isn't tested here. Each reactant and product is at its lowest found, in a cell of its own with the whole layer.", "the_layer_alone_in_rev-vdW-DF2": {"copies_by_their_bonds": {"O to 3 Ru": 8, "O to 2 Ru": 4}}, "search": "The learned potential PET-MAD began 18 scans and 40 guesses with the bonds half made, tried tops in 64 further arrangements of the spectators, and refined the lowest. DFT tried 3 of its lowest paths, and a lower one may exist. Moves between sites, of the spectators too, are taken to be faster than the step.", "known_errors": ["Against 15 barriers of small molecules on Ru, Rh, Ir and NiAl, derived from measurements (three are those of functionals that match molecular beams, one of them RPBE), the mean absolute error was 0.41 eV (46% of the mean size) in rev-vdW-DF2, 0.50 (55%) in r²SCAN+rVV10, 0.35 (39%) in optB88-vdW and 0.16 (18%) in RPBE. On average rev-vdW-DF2 put the 7 from the gas 0.56 eV (77%) too low, the 5 splittings on the surface 0.29 eV (31%) too low and the 3 recombinations 0.28 eV (22%) too high. In rev-vdW-DF2, 29 differences between them of over 0.2 eV (0.87 on average) were 58% off, and 86% had the right sign. So rev-vdW-DF2 missed our pass mark (0.2 eV and 25%, with differences under 50% off and 85% right in sign). RPBE met it. Trends between faces are barely tested. No measured case had a halogen, a precursor or a large ligand, or was on Mo or a silicide.", "That check is of clean faces. Among spectators only two values were checked, water's binding among O on Ru and CO's barrier to burning among O on Rh (with 0.44 of a layer, against the measured 0.5), and the mean absolute error was 0.18 eV (20% of the mean size) in rev-vdW-DF2, 0.33 (37%) in r²SCAN+rVV10, 0.18 (21%) in optB88-vdW and 0.27 (30%) in RPBE. These are too few for a pass.", "A lower arrangement may exist. A fragment that is no step's reactant has seldom had such a start.", "Of 161 random states and tops on covered faces, a search twice as long from another seed found one lower by over 0.1 eV for 29 (18%), by 1.12 eV at most, and only a higher one for 25. It found one for 1 of the 2 that had none.", "In 14 random cases with no spin in the narrower cells, VASP's r²SCAN+rVV10 gave the saddles' heights over their two ends within 0.008 eV of this program's on average (1.0% of their mean size), and 0.04 eV at worst."], "outcome": "The top is a saddle that was converged on DFT's forces, with a negative curvature along its mode. DFT relaxations from its two sides gave the structures before and after it. Those could stop at 0.05 eV/Å, so either may be a shelf and no true minimum.", "top_above_the_reactants_eV": {"covered": {"rev-vdW-DF2": 1.35, "r²SCAN+rVV10": 1.44, "optB88-vdW": 1.43, "RPBE": 1.45, "range": "0.10 eV, 7% of their mean size (0.09 eV without RPBE)"}, "clean": {"rev-vdW-DF2": 0.68, "r²SCAN+rVV10": 0.74, "optB88-vdW": 0.71, "RPBE": 0.81}}, "top_above_the_free_molecule_eV": {"covered": {"rev-vdW-DF2": -0.83, "r²SCAN+rVV10": -0.96, "optB88-vdW": -0.8, "RPBE": 0.32, "range": "1.28 eV, 176% of their mean size (0.16 eV without RPBE)", "signs": "differ, but only by RPBE's"}, "clean": {"rev-vdW-DF2": -1.37, "r²SCAN+rVV10": -1.5, "optB88-vdW": -1.28, "RPBE": -0.39}}, "top_above_the_products_eV": {"covered": {"rev-vdW-DF2": 0.75, "r²SCAN+rVV10": 0.74, "optB88-vdW": 0.74, "RPBE": 0.8, "range": "0.06 eV, 8% of their mean size (0.01 eV without RPBE)"}, "clean": {"rev-vdW-DF2": 1.23, "r²SCAN+rVV10": 1.36, "optB88-vdW": 1.23, "RPBE": 1.21}}, "reaction_energy_eV": {"covered": {"rev-vdW-DF2": 0.6, "r²SCAN+rVV10": 0.7, "optB88-vdW": 0.68, "RPBE": 0.65, "range": "0.10 eV, 15% of their mean size (0.10 eV without RPBE)", "signs": "agree"}, "clean": {"rev-vdW-DF2": -0.56, "r²SCAN+rVV10": -0.62, "optB88-vdW": -0.52, "RPBE": -0.41}}, "rise_of_the_top_from_the_clean_face_eV": {"rev-vdW-DF2": 0.54, "r²SCAN+rVV10": 0.54, "optB88-vdW": 0.48, "RPBE": 0.7, "range": "0.22 eV, 39% of their mean size (0.06 eV without RPBE)", "signs": "agree"}, "rates": {"about": "By transition-state theory, at kT/h over the highest in free energy of the top and the two sides, with no tunnelling, diffusion or count of equivalent paths. Where two fragments meet, a constant is per site, and is to be multiplied by both coverages. The adsorbate's atoms vibrate harmonically on a rigid slab, with imaginary modes and those under 50 cm⁻¹ raised to that, which understates the entropy of what is loosely bound. They leave out the layer's own vibrations and the entropy of its arrangements.", "°C": [200, 300, 400], "forward": {"rev-vdW-DF2_zero_point_change_to_the_top_eV": -0.23, "rev-vdW-DF2_prefactor_over_the_top_at_300_°C_per_s": "9.3e+12", "log10_rate_constant_per_s": {"rev-vdW-DF2": [0.9, 3.1, 4.6], "r²SCAN+rVV10": [0.0, 2.3, 4.0], "optB88-vdW": [0.1, 2.5, 4.1], "RPBE": [-0.1, 2.2, 3.9], "range": [1.0, 0.9, 0.7], "range_without_RPBE": [0.9, 0.8, 0.6]}}, "backward": {"rev-vdW-DF2_zero_point_change_to_the_top_eV": -0.08, "rev-vdW-DF2_prefactor_over_the_top_at_300_°C_per_s": "2.4e+13", "log10_rate_constant_per_s": {"rev-vdW-DF2": [6.2, 7.5, 8.5], "r²SCAN+rVV10": [6.3, 7.6, 8.6], "optB88-vdW": [6.2, 7.6, 8.5], "RPBE": [5.7, 7.1, 8.1], "range": [0.6, 0.5, 0.5], "range_without_RPBE": [0.1, 0.1, 0.1]}}, "from_the_gas": {"about": "Of an ideal gas that is trapped at every collision, and then either leaves or takes this step, on 15 sites a nm². It assumes a free way to where the path begins, which may be a ready hole in the layer, so the real chance may be orders of magnitude lower.", "collisions_per_site_and_s_at_10_Pa": [14000.0, 13000.0, 12000.0], "log10_chance_per_collision_if_the_way_in_is_free": {"rev-vdW-DF2": [0.0, 0.0, 0.0], "r²SCAN+rVV10": [0.0, 0.0, 0.0], "optB88-vdW": [0.0, 0.0, 0.0], "RPBE": [-6.7, -6.2, -5.9], "range": [6.7, 6.2, 5.9], "range_without_RPBE": [0.0, 0.0, 0.0]}}}, "in_rev-vdW-DF2": {"apart": {"N2H4*": "N to 1 Ru (×2)", "H*": "H to 3 Ru", "NH2NH*": "N to 2 Ru; N to 1 Ru"}, "along_the_path": {"before": {"eV_against_the_top_on_the_structures_mesh": -1.35, "parting_N4–H5_Å": 1.03, "bonded": "N to 1 Ru (×2)"}, "top": {"eV_against_the_top_on_the_structures_mesh": 0.0, "parting_N4–H5_Å": 1.61, "bonded": "N to 1 Ru (×2); H to 1 Ru"}, "after": {"eV_against_the_top_on_the_structures_mesh": -0.63, "parting_N4–H5_Å": 2.51, "bonded": "N to 1 Ru (×2); H to 4 Ru"}}, "at_the_top": {"bonds_to_the_slab_Å": {"N1–Ru(s)": [2.15], "N4–Ru(s)": [2.04], "H5–Ru(s)": [1.74]}, "own_bonds_Å": {"N1–H2": 1.04, "N1–H3": 1.03, "N1–N4": 1.42, "N4–H6": 1.03}, "bader_charge_e": 0.03, "bader_charges_e": {"N1": -0.69, "H2": 0.46, "H3": 0.4, "N4": -0.65, "H5": 0.12, "H6": 0.39}, "work_function_eV": {"the_layer_alone": 6.38, "with_it": 5.48}, "wavenumbers_cm-1": "887i 193 212 257 366 413 535 670 739 981 1076 1171 1231 1299 1528 3099 3345 3354", "to_the_nearest_spectators_Å": ["H2–O(l) 1.84", "H5–O(l) 2.18", "N1–O(l) 2.92"], "structure_Å": "N1 0.00 0.00 1.58; H2 -0.89 -0.54 1.53; H3 0.54 -0.19 2.43; N4 -0.26 1.38 1.38; H5 -1.18 1.32 0.06; H6 -0.47 1.90 2.25; Ru(s) 1.14 -0.42 -0.19; Ru(s) 0.84 2.14 -0.16; Ru(s) -1.38 2.01 -1.53; O(l) -2.18 -0.88 0.26; O(l) -2.00 3.34 -0.12; O(l) 2.31 -1.63 0.85"}}, "doubts": ["The barrier to getting through the layer from the gas has no estimate here, and may be what limits this step."], "run_times": ["a search for a fragment's layers with the learned potential PET-MAD (112 atoms): 3,385 s on 16 vCPUs (AMD EPYC).", "anneals by molecular dynamics, and relaxations with a learned potential, and not DFT (92 atoms): 122 s on one shared H100.", "relaxations with a learned potential, and not DFT (92 atoms): 2 s on one shared H100.", "rev-vdW-DF2 relaxation of a slab in our DFT code, 5 runs (92 atoms): 61 to 129 s each on 16 vCPUs (AMD EPYC).", "rev-vdW-DF2 single point on a slab in our DFT code, with a search for lower electronic states, 3 runs (92 to 98 atoms): 49 to 628 s each on 16 vCPUs (AMD EPYC, Intel Xeon).", "a search for a fragment's poses with the learned potential PET-MAD (86 atoms): 300 s on 16 vCPUs (Intel Xeon).", "a search for a step's saddles with the learned potential PET-MAD, 2 runs (86 to 98 atoms): 1,144 to 1,516 s each on 16 vCPUs (AMD EPYC).", "a search for a fragment's poses among spectators with the learned potential PET-MAD (98 atoms): 305 s on 16 vCPUs (AMD EPYC).", "rev-vdW-DF2 search for a saddle and its ends in our DFT code, with the learned potential PET-MAD choosing the steps (98 atoms): 3,889 s on 16 vCPUs (Intel Xeon).", "r²SCAN+rVV10 single point on a slab in our DFT code, with a search for lower electronic states, 2 runs (92 to 98 atoms): 161 to 301 s each on 16 vCPUs (AMD EPYC).", "optB88-vdW single point on a slab in our DFT code, with a search for lower electronic states, 2 runs (92 to 98 atoms): 59 to 114 s each on 16 vCPUs (AMD EPYC).", "RPBE single point on a slab in our DFT code, with a search for lower electronic states, 2 runs (92 to 98 atoms): 83 to 133 s each on 16 vCPUs (AMD EPYC, Intel Xeon).", "rev-vdW-DF2 force constants of an adsorbate by finite differences in our DFT code (98 atoms): 901 s on 16 vCPUs (AMD EPYC)."]}